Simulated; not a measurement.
{"formula": "Mn3Co20B6", "space_group": "Fm-3m", "property": "plasma frequency and Fermi velocity", "method": {"name": "r²SCAN", "program": "The DFT code and BoltzTraP2 26.3.1", "known_error": "In our tests on 28 metals, its plasma frequencies missed the measured ones by 13% in the median and were mostly too high, most of all in the magnets Fe and FeSn, at 1.7 and 2.6 times the measured."}, "notes": ["BoltzTraP2 interpolated the bands from 1240 irreducible k-points. The sums over the Fermi surface are at 300 K, without spin–orbit coupling. The plasma frequency is Drude's, unscreened. All electrons are taken to have one mean free path λ, which isn't calculated. Correlations that make electrons heavier are left out.", "These are the figures of the magnetic order that is given, and can change much with that order.", "The remaining notes are on the crystal's structure and ground state.", "r²SCAN puts the magnetic metals Cr, Fe and Co too low in energy beside many of their compounds, so one that has been made can seem unstable, most of all where that element is among its competing phases.", "r²SCAN can give a metal moments that are too large, or that the real one lacks, and can choose the wrong order."], "structure": {"cell": {"a": 10.435}, "sites": [["Mn", "4a", 0, 0, 0], ["Mn", "8c", 0.25, 0.25, 0.25], ["Co", "32f", 0.3833, 0.3833, 0.3833], ["Co", "48h", 0, 0.173, 0.173], ["B", "24e", 0.2702, 0, 0]], "relaxed_in": "r²SCAN", "starting_structure": "a calculated one from the Materials Project"}, "values": {"plasma_frequency_eV": 2.32, "rms_fermi_velocity_1e5_m_per_s": 1.7, "resistivity_times_mean_free_path_1e-16_ohm_m2": 19.4, "spin_polarisation_of_current_percent": 53}, "ground_state": {"method": "r²SCAN", "program": "dft", "energy_above_hull_meV_per_atom": 44, "magnetic_order": "ferromagnetic"}, "notes_on_the_results": {"notes": ["The mean plasma frequency is 2.03 eV for the majority spin and 1.13 eV for the minority spin, which add in squares. In these sums the two spins have 0.25 and 0.45 states per eV and atom, with root-mean-square velocities of 2.48 and 1.03 × 10⁵ m/s. With one relaxation time, the current's spin polarisation is 53%, in favour of the majority spin."]}, "run_times": {"this_property": ["r²SCAN single point with band energies, 26 runs (29 atoms, 7×7×7 k-mesh, spin-polarised): from 23 s (bands at 20 k-points) to 4.0 min (bands at 160 k-points) on 16 vCPUs (AMD EPYC), summing to 28 min.", "BoltzTraP2, band interpolation and Boltzmann transport, 6 runs (29 atoms): from 10 s (34 bands, 20 irreducible k-points) to 47 s (35 bands, 1,240 irreducible k-points) on 4 vCPUs (AMD EPYC), summing to 1.9 min.", "Together these used 7.7 vCPU-hours."]}}